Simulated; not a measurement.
{"formula": "Tl2OsCl4F2", "space_group": "C2/m", "property": "refractive index and optical absorption", "method": {"name": "r²SCAN+rVV10 by independent particles, moved to HSE06's gap, without excitons, local fields, phonons or spin–orbit coupling", "program": "dft", "known_error": "We have no test on magnets, and in our tests on 54 other crystals with direct gaps over 1.2 eV, it missed the refractive index measured below the gap by 3% on average."}, "notes": ["Spin–orbit coupling, which is left out, may change the gap and this spectrum.", "The onsets share the error of HSE06's gap. In our one test on a magnet of a 4d or 5d metal HSE06's gap was about 2 eV wider than the measured one, and in 44 magnetic insulators of 3d metals it missed by 0.7 eV on average.", "The remaining notes are on the crystal's structure and ground state.", "Without a U, the gap in r²SCAN+rVV10 of a compound with moments on an open d shell can be several times too narrow.", "With spin–orbit coupling a gap in r²SCAN+rVV10 is usually too narrow, so it needn't be nearer the real one than the gap without.", "The magnetic orders were compared without spin–orbit coupling, which is strong on Os, and can change which is lowest.", "r²SCAN+rVV10 can choose the wrong magnetic order, or give one to a crystal that really has none."], "caution": "Some of these results are doubtful; see the notes after them.", "structure": {"cell": {"a": 10.909, "b": 6.875, "c": 5.483, "beta": 99.59}, "sites": [["Tl", "4i", 0.3354, 0, 0.6939], ["Os", "2a", 0, 0, 0], ["Cl", "8j", 0.0988, 0.2436, 0.8041], ["F", "4i", 0.1377, 0, 0.2656]], "relaxed_in": "r²SCAN+rVV10", "starting_structure": "a calculated one from the Alexandria database"}, "values": {"refractive_index_at_long_wavelengths": 2.07, "electronic_permittivity": 4.3, "refractive_index_at_589_nm": 2.25, "refractive_index_at_589_nm_by_polarisation": {"at 48° from c": 2.06, "along b": 2.24, "at 39° from a": 2.44}, "birefringence_at_long_wavelengths": 0.175, "birefringence_at_589_nm": 0.385, "abbe_number": null, "onset_of_direct_absorption_at_1_per_μm_eV": 2.13, "onset_above_band_gap_eV": 0.06, "onset_of_direct_absorption_at_10_per_μm_eV": 3.05, "direct_absorption_at_589_nm_per_μm": 0, "efficiency_of_an_ideal_solar_cell_0.5_μm_thick_by_direct_absorption_percent": 11.8}, "ground_state": {"method": "r²SCAN+rVV10", "program": "dft", "energy_above_hull_meV_per_atom": 9, "magnetic_order": "antiferromagnetic"}, "notes_on_the_results": {"notes": ["Every transition is moved up by 1.12 eV, which makes the least direct gap 2.11 eV, as in HSE06. The band gap in HSE06 is 2.07 eV, and without phonons nothing is absorbed between the two.", "The transition across r²SCAN+rVV10's least direct gap is weak: its Kane energy 2|p|²/m is 0.02 eV, as a mean over polarisations. No transition at that point up to 3.0 eV higher has a mean Kane energy of 1 eV.", "Some polarisation reaches 1 per μm at 2.11 eV, and at 2.20 eV all of them do, a spread of 0.08 eV. The first polarisation lies at 37° from c and the last at 50° from c, 86° apart.", "Up to 9 eV, the mean ε₂, smoothed by 0.1 eV, has peaks of 0.42 at 2.2 eV, 0.81 at 3.1 eV and 6.7 at 7.0 eV.", "The mean index rises by 0.0354 from 656 to 486 nm, for an Abbe number of 35.6, which doesn't count, since the crystal absorbs at or near those wavelengths.", "Sunlight (AM1.5G) offers 13.1 mA/cm² above the band gap of 2.07 eV, of which a film 500 nm thick on a mirror, with no reflection at its front, absorbs 7.3. With only the radiative loss of a perfect absorber with that gap, a film's efficiency would be 11.8%. That is as uncertain as the absorption near the edge.", "The shift exceeds the gap that it corrects, so the strength of the absorption near the edge is uncertain. Where that absorption is strong, the index is uncertain too, even at long wavelengths. In a magnet one shift for all transitions is crude, and those within an ion's own shell, which colour many such crystals, are missing. With Tl, spin–orbit coupling could lower the edge by anything from almost nothing to about 1.2 eV, and no value from this spectrum is corrected for that. If p, d or f levels of Tl and Os form a band edge, spin–orbit coupling mixes them, which can brighten a weak or forbidden transition, though not one that parity forbids, and can shrink the spread between polarisations."]}, "run_times": {"this_property": ["HSE06 single point with band energies (18 atoms, 18 k-points, bands at 7 k-points, spin-polarised): 88 s on 16 vCPUs (Intel Xeon).", "r²SCAN+rVV10 single point with independent-particle optics (18 atoms, 108 k-points, 54-point k-mesh for the optics, 170 bands, k·p interpolation between the k-points, spin-polarised): 1.8 min on 16 vCPUs (Intel Xeon).", "r²SCAN+rVV10 single point with independent-particle optics (18 atoms, 108 k-points, 1 k-point for the optics, 37 empty bands, spin-polarised): 87 s on 16 vCPUs (Intel Xeon).", "Together these used 76 vCPU-minutes."]}}